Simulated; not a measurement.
{"material": "Sr₀.₅Pb₀.₅HfO₃/PbHf₀.₇₅Ti₀.₂₅O₃ on PbHf₀.₇₅Ti₀.₂₅O₃(001)", "family": "junctions of perovskite oxides", "design": {"substrate": "PbHf0.75Ti0.25O3", "face": "001", "first": "Sr0.5Pb0.5HfO3", "second": "PbHf0.75Ti0.25O3"}, "junction": "Sr₀.₅Pb₀.₅HfO₃/PbHf₀.₇₅Ti₀.₂₅O₃ on PbHf₀.₇₅Ti₀.₂₅O₃(001)", "structure": "perovskite", "substrate": "PbHf₀.₇₅Ti₀.₂₅O₃", "face": "(001)", "method": {"program": "dft", "version": "0.2.0 for most permittivities and relaxations of superlattices", "settings": "PAW at 520 eV. Each layer is relaxed in r²SCAN as a strained bulk crystal. Its band edges are those of a dielectric-dependent hybrid, which is PBE0 with its share of exact exchange set once to the inverse of the layer's electronic permittivity in r²SCAN. r²SCAN adds the shifts from a finer k-mesh and from spin–orbit coupling. The potentials at the atoms of an r²SCAN superlattice line up the two layers, whose middles are held while the interfaces relax, and the barriers are the mean of its two interfaces'."}, "check_against_measurements": {"summary": "The barrier for holes was compared with five measured junctions (Schafranek et al., 2011; Treske et al., 2015; Baniecki et al., 2017; Kim et al., 2019; Hoffmann et al., 2026), which are too few for a verdict. Two of the five are photoemission values that their authors think 0.3 and 0.4 eV too small, and two more junctions were left out since laboratories disagree. Its mean error was 0.58 eV in a value, more than the measured values' mean size of 0.34 eV, and 0.43 eV in a change between two junctions, which beats predicting no change (0.73 eV) only through one of the five. Two barriers calculated as 1.1 eV were measured as 0.16 and 0.30 eV, and one calculated as −0.54 eV as 0.15 eV. HSE06, which hadn't been chosen beforehand, did better on the same five, with 0.37 eV in a value and 0.16 eV in a change. The barrier for electrons did worse than predicting no change, with a mean error of 1.2 eV on six junctions, whose values were derived from valence offsets and gaps, or from tunnelling fits that their authors call underestimates (Kim et al., 2017 and 2019; Cho et al., 2021). Alloys and the gaps are unchecked.", "properties": {"barrier for holes": {"bar": "missed, with too few cases, an error in a change of 0.43 eV, against a bar of 0.35 and 0.73 for predicting no change, and an error in a value of 0.58 eV, against a bar of 0.17", "least_change_taken_as_resolved": "0.75 eV"}}, "failed": {"barrier for electrons": "an error in a change of 0.83 eV, against a bar of 0.13 and 0.27 for predicting no change"}}, "warnings": "An alloy is one small ordered cell, the interfaces are undoped, and the atoms don't vibrate. Whether a layer could be grown, or would relax its strain, separate or take another structure, is untested. Each bulk layer keeps a centre of inversion, so a ferroelectric is calculated unpolarised. The superlattice's free planes can polarise. In five junctions with a titanate, barring their moves in the plane changed the r²SCAN line-up by up to 0.05 eV. Relaxed in the DFT code's r²SCAN, eleven alloys' lattice constants lay from 0.1% below to 0.8% above the interpolated ones, so an alloy's strains can be out by that much. Two B cations in equal amounts are in rock-salt order, whose gap may be far from a random alloy's. The layers share an AO plane at one interface and a BO₂ plane at the other, and the barriers are the mean of the two. Those planes leave no charge even where the cations' valences differ, so any electron gas is left out.", "definitions": "The barrier for electrons is the second layer's conduction edge less the first's, and that for holes is the first's valence edge less the second's. Of the four methods, the last is the result, and the only one that the check against measurements speaks of. The substrate only sets the lattice in the plane. Strain is positive under tension, against a lattice that in an alloy is interpolated linearly between calculated ones.", "barriers_from_the_first_layer_into_the_second_eV": {"r²SCAN": {"electrons": -1.542, "holes": 0.219}, "HSE06": {"electrons": -1.263, "holes": 0.206}, "dielectric-dependent hybrid": {"electrons": -1.435, "holes": 0.017}, "that hybrid with spin–orbit coupling": {"electrons": -0.857, "holes": 0.032}}, "calculated_alignment": "between straddling and staggered, as one barrier is under 0.1 eV", "layers": [{"material": "Sr₀.₅Pb₀.₅HfO₃", "is_an_ordered_model_of_an_alloy": true, "strains_along_the_cell_vectors_in_the_plane_percent": [-0.79, -0.79], "principal_strains_in_the_plane_percent": [-0.79, -0.79], "strain_along_the_growth_percent": 0.61, "mean_bonds_A": {"Hf–O": 2.081}, "mean_B_O_B_angles_degrees": {"in the plane": 157.4, "across the plane": 159.8}, "electronic_permittivity_r2scan": 4.86, "share_of_exact_exchange": 0.206, "orbitals_of_the_edges_r2scan": {"valence": {"O 2p": 0.76, "Pb 6s": 0.232}, "conduction": {"O 2s": 0.108, "O 2p": 0.125, "Hf 5s": 0.006, "Hf 6s": 0.014, "Hf 5d": 0.081, "Sr 5s": 0.073, "Pb 6p": 0.587}}, "gap_eV": {"r²SCAN": 3.835, "HSE06": 4.446, "dielectric-dependent hybrid": 4.824, "that hybrid with spin–orbit coupling": 4.199}, "structure_before_relaxing_A": {"symbols": ["O", "O", "O", "O", "O", "O", "O", "O", "O", "O", "O", "O", "Hf", "Hf", "Hf", "Hf", "Sr", "Pb", "Sr", "Pb"], "cell": [[5.751, 0.0, 0.0], [0.0, 5.751, 0.0], [0.0, 0.0, 8.237281]], "positions": [[1.293975, 1.581525, -0.205937], [4.169475, 1.293975, 0.205937], [1.581525, 4.457025, -0.205937], [4.457025, 4.169475, 0.205937], [0.287543, 0.0, 2.05932], [2.587957, 2.8755, 2.05932], [1.293975, 1.581525, 4.324577], [4.169475, 1.293975, 3.912703], [1.581525, 4.457025, 4.324577], [4.457025, 4.169475, 3.912703], [-0.287543, 0.0, 6.177961], [3.163043, 2.8755, 6.177961], [0.0, 0.0, 0.0], [2.8755, 2.8755, 0.0], [0.0, 0.0, 4.11864], [2.8755, 2.8755, 4.11864], [2.8755, 0.0, 2.05932], [0.0, 2.8755, 2.05932], [2.8755, 0.0, 6.177961], [0.0, 2.8755, 6.177961]]}, "structure_after_relaxing_A": {"symbols": ["O", "O", "O", "O", "O", "O", "O", "O", "O", "O", "O", "O", "Hf", "Hf", "Hf", "Hf", "Sr", "Pb", "Sr", "Pb"], "cell": [[5.751, 0.0, 0.0], [0.0, 5.751, 0.0], [0.0, 0.0, 8.24768]], "positions": [[1.248674, 1.628204, 7.933024], [4.079658, 1.206223, 0.227928], [1.671342, 4.544777, 8.019752], [4.502326, 4.122796, 0.314656], [0.360933, 0.082133, 2.06192], [2.512298, 2.910311, 2.06192], [1.248674, 1.628204, 4.438495], [4.079658, 1.206223, 3.895912], [1.671342, 4.544777, 4.351768], [4.502326, 4.122796, 3.809184], [5.390067, -0.082133, 6.18576], [3.238702, 2.840689, 6.18576], [0.0, -0.0, 0.0], [2.8755, 2.8755, 0.0], [0.0, -0.0, 4.12384], [2.8755, 2.8755, 4.12384], [2.900182, -0.132223, 2.06192], [-0.018856, 2.785428, 2.06192], [2.850818, 0.132223, 6.18576], [0.018856, 2.965572, 6.18576]]}}, {"material": "PbHf₀.₇₅Ti₀.₂₅O₃", "is_an_ordered_model_of_an_alloy": true, "strains_along_the_cell_vectors_in_the_plane_percent": [0.0, 0.0], "principal_strains_in_the_plane_percent": [0.0, 0.0], "strain_along_the_growth_percent": 0.2, "mean_bonds_A": {"Hf–O": 2.084, "Ti–O": 1.991}, "mean_B_O_B_angles_degrees": {"in the plane": 162.1, "across the plane": 163.5}, "electronic_permittivity_r2scan": 6.19, "share_of_exact_exchange": 0.162, "orbitals_of_the_edges_r2scan": {"valence": {"O 2p": 0.764, "Pb 6s": 0.23}, "conduction": {"O 2p": 0.017, "Hf 5d": 0.179, "Ti 3d": 0.775, "Pb 6p": 0.026}}, "gap_eV": {"r²SCAN": 2.512, "HSE06": 3.388, "dielectric-dependent hybrid": 3.406, "that hybrid with spin–orbit coupling": 3.374}, "structure_before_relaxing_A": {"symbols": ["O", "O", "O", "O", "O", "O", "O", "O", "O", "O", "O", "O", "Hf", "Hf", "Hf", "Ti", "Pb", "Pb", "Pb", "Pb"], "cell": [[5.751, 0.0, 0.0], [0.0, 5.751, 0.0], [0.0, 0.0, 8.134]], "positions": [[1.293975, 1.581525, -0.203329], [4.169475, 1.293975, 0.203329], [1.581525, 4.457025, -0.203329], [4.457025, 4.169475, 0.203329], [0.28758, 0.0, 2.0335], [2.58792, 2.8755, 2.0335], [1.293975, 1.581525, 4.270329], [4.169475, 1.293975, 3.863671], [1.581525, 4.457025, 4.270329], [4.457025, 4.169475, 3.863671], [-0.28758, 0.0, 6.1005], [3.16308, 2.8755, 6.1005], [0.0, 0.0, 0.0], [2.8755, 2.8755, 0.0], [0.0, 0.0, 4.067], [2.8755, 2.8755, 4.067], [2.8755, 0.0, 2.0335], [0.0, 2.8755, 2.0335], [2.8755, 0.0, 6.1005], [0.0, 2.8755, 6.1005]]}, "structure_after_relaxing_A": {"symbols": ["O", "O", "O", "O", "O", "O", "O", "O", "O", "O", "O", "O", "Hf", "Hf", "Hf", "Ti", "Pb", "Pb", "Pb", "Pb"], "cell": [[5.751, 0.0, 0.0], [0.0, 5.751, 0.0], [0.005349, -0.024129, 8.150595]], "positions": [[1.17837, 1.680431, 7.941182], [4.048, 1.175828, 0.211026], [1.708349, 4.551044, 7.939569], [4.577979, 4.046441, 0.209413], [0.310258, 0.006513, 2.04243], [2.594475, 2.88615, 2.098539], [1.452171, 1.491765, 4.281784], [4.247033, 1.437915, 3.866961], [1.509316, 4.288956, 4.283634], [4.304178, 4.235107, 3.868811], [5.44609, -0.030642, 6.108165], [3.161873, 2.840721, 6.052056], [-0.0, 0.0, 0.0], [2.8755, 2.8755, -0.0], [0.002674, -0.012064, 4.075297], [2.878174, 2.863436, 4.075297], [2.877705, -0.03019, 2.097233], [-0.00402, 2.852731, 2.098021], [2.878644, 0.006061, 6.053362], [0.009369, 2.874141, 6.052574]]}}], "superlattice": {"thicknesses_A": {"PbHf₀.₇₅Ti₀.₂₅O₃": 22.4, "Sr₀.₅Pb₀.₅HfO₃": 26.8}, "atoms_held": [1, 3, 6, 8, 11, 14, 17, 20, 23, 26, 29, 31, 34, 36, 39, 42, 45, 48, 51, 53, 56, 59, 63, 66, 70, 73, 76, 79, 82, 85, 89, 92, 95, 98, 102, 105, 108, 111, 115, 118], "structure_before_relaxing_A": {"symbols": ["O", "O", "O", "O", "O", "O", "O", "O", "O", "O", "O", "O", "O", "O", "O", "O", "O", "O", "O", "O", "O", "O", "O", "O", "O", "O", "O", "O", "O", "O", "O", "O", "O", "Hf", "Hf", "Hf", "Hf", "Hf", "Hf", "Hf", "Hf", "Ti", "Ti", "Ti", "Pb", "Pb", "Pb", "Pb", "Pb", "Pb", "Pb", "Pb", "Pb", "Pb", "Pb", "O", "O", "O", "O", "O", "O", "O", "O", "O", "O", "O", "O", "O", "O", "O", "O", "O", "O", "O", "O", "O", "O", "O", "O", "O", "O", "O", "O", "O", "O", "O", "O", "O", "O", "O", "O", "O", "O", "O", "Hf", "Hf", "Hf", "Hf", "Hf", "Hf", "Hf", "Hf", "Hf", "Hf", "Hf", "Hf", "Hf", "Sr", "Sr", "Sr", "Pb", "Pb", "Pb", "Sr", "Sr", "Sr", "Sr", "Pb", "Pb", "Pb"], "cell": [[5.751, 0.0, 0.0], [0.0, 5.751, 0.0], [0.01471, -0.066355, 49.219096]], "positions": [[1.187731, 1.638205, 49.009683], [1.17837, 1.680431, 7.941182], [1.183719, 1.656302, 16.091777], [4.053349, 1.151699, 8.361621], [4.058698, 1.12757, 16.512216], [1.71771, 4.508818, 49.00807], [1.708349, 4.551044, 7.939569], [1.713698, 4.526915, 16.090164], [4.583328, 4.022312, 8.360008], [4.588677, 3.998183, 16.510603], [0.310258, 0.006513, 2.04243], [0.315607, 5.733384, 10.193025], [0.320956, 5.709255, 18.34362], [2.594475, 2.88615, 2.098539], [2.599824, 2.862021, 10.249134], [2.605173, 2.837892, 18.399729], [1.452171, 1.491765, 4.281784], [1.45752, 1.467636, 12.432379], [1.462869, 1.443507, 20.582974], [4.247033, 1.437915, 3.866961], [4.252382, 1.413786, 12.017556], [4.257731, 1.389657, 20.168151], [1.509316, 4.288956, 4.283634], [1.514665, 4.264827, 12.434229], [1.520014, 4.240698, 20.584824], [4.304178, 4.235107, 3.868811], [4.309527, 4.210978, 12.019406], [4.314876, 4.186849, 20.170001], [5.44609, 5.720358, 6.108165], [5.451439, 5.696229, 14.25876], [3.161873, 2.840721, 6.052056], [3.167222, 2.816592, 14.202651], [3.172571, 2.792463, 22.353246], [0.0, -0.0, 0.0], [0.005349, 5.726871, 8.150595], [0.010698, 5.702742, 16.30119], [2.880849, 2.851371, 8.150595], [2.886198, 2.827242, 16.30119], [0.002674, 5.738936, 4.075297], [0.008023, 5.714807, 12.225892], [0.013372, 5.690678, 20.376487], [2.878174, 2.863436, 4.075297], [2.883523, 2.839307, 12.225892], [2.888872, 2.815178, 20.376487], [2.877705, 5.72081, 2.097233], [2.883054, 5.696681, 10.247828], [2.888403, 5.672552, 18.398423], [5.74698, 2.852731, 2.098021], [5.752329, 2.828602, 10.248616], [0.006678, 2.804473, 18.399211], [2.878644, 0.006061, 6.053362], [2.883993, -0.018068, 14.203957], [0.009369, 2.874141, 6.052574], [0.014718, 2.850012, 14.203169], [0.020067, 2.825883, 22.353764], [1.263384, 1.561849, 24.1614], [1.263384, 1.561849, 32.40908], [1.263384, 1.561849, 40.65676], [4.094368, 1.139868, 24.703984], [4.094368, 1.139868, 32.951664], [4.094368, 1.139868, 41.199344], [4.079658, 1.206223, 0.227928], [1.686052, 4.478422, 24.248128], [1.686052, 4.478422, 32.495808], [1.686052, 4.478422, 40.743488], [4.517036, 4.056441, 24.790712], [4.517036, 4.056441, 33.038392], [4.517036, 4.056441, 41.286072], [4.502326, 4.122796, 0.314656], [0.375643, 0.015778, 26.537976], [0.375643, 0.015778, 34.785656], [0.375643, 0.015778, 43.033336], [2.527008, 2.843956, 26.537976], [2.527008, 2.843956, 34.785656], [2.527008, 2.843956, 43.033336], [1.263384, 1.561849, 28.914551], [1.263384, 1.561849, 37.162231], [1.263384, 1.561849, 45.409911], [4.094368, 1.139868, 28.371968], [4.094368, 1.139868, 36.619648], [4.094368, 1.139868, 44.867328], [1.686052, 4.478422, 28.827824], [1.686052, 4.478422, 37.075504], [1.686052, 4.478422, 45.323184], [4.517036, 4.056441, 28.28524], [4.517036, 4.056441, 36.53292], [4.517036, 4.056441, 44.7806], [5.404777, 5.602512, 22.414136], [5.404777, 5.602512, 30.661816], [5.404777, 5.602512, 38.909496], [5.404777, 5.602512, 47.157176], [3.253412, 2.774334, 30.661816], [3.253412, 2.774334, 38.909496], [3.253412, 2.774334, 47.157176], [0.01471, 5.684645, 24.476056], [0.01471, 5.684645, 32.723736], [0.01471, 5.684645, 40.971416], [2.89021, 2.809145, 24.476056], [2.89021, 2.809145, 32.723736], [2.89021, 2.809145, 40.971416], [2.8755, 2.8755, 0.0], [0.01471, 5.684645, 28.599896], [0.01471, 5.684645, 36.847576], [0.01471, 5.684645, 45.095256], [2.89021, 2.809145, 28.599896], [2.89021, 2.809145, 36.847576], [2.89021, 2.809145, 45.095256], [2.914892, 5.552422, 26.537976], [2.914892, 5.552422, 34.785656], [2.914892, 5.552422, 43.033336], [5.746854, 2.719073, 26.537976], [5.746854, 2.719073, 34.785656], [5.746854, 2.719073, 43.033336], [2.865528, 0.065868, 22.414136], [2.865528, 0.065868, 30.661816], [2.865528, 0.065868, 38.909496], [2.865528, 0.065868, 47.157176], [0.033566, 2.899217, 30.661816], [0.033566, 2.899217, 38.909496], [0.033566, 2.899217, 47.157176]]}, "structure_after_relaxing_A": {"symbols": ["O", "O", "O", "O", "O", "O", "O", "O", "O", "O", "O", "O", "O", "O", "O", "O", "O", "O", "O", "O", "O", "O", "O", "O", "O", "O", "O", "O", "O", "O", "O", "O", "O", "Hf", "Hf", "Hf", "Hf", "Hf", "Hf", "Hf", "Hf", "Ti", "Ti", "Ti", "Pb", "Pb", "Pb", "Pb", "Pb", "Pb", "Pb", "Pb", "Pb", "Pb", "Pb", "O", "O", "O", "O", "O", "O", "O", "O", "O", "O", "O", "O", "O", "O", "O", "O", "O", "O", "O", "O", "O", "O", "O", "O", "O", "O", "O", "O", "O", "O", "O", "O", "O", "O", "O", "O", "O", "O", "O", "Hf", "Hf", "Hf", "Hf", "Hf", "Hf", "Hf", "Hf", "Hf", "Hf", "Hf", "Hf", "Hf", "Sr", "Sr", "Sr", "Pb", "Pb", "Pb", "Sr", "Sr", "Sr", "Sr", "Pb", "Pb", "Pb"], "cell": [[5.751, 0.0, 0.0], [0.0, 5.751, 0.0], [0.01471, -0.066355, 49.219096]], "positions": [[1.295058, 1.518524, 48.954129], [1.17837, 1.680431, 7.941182], [1.156534, 1.670737, 16.113856], [4.053349, 1.151699, 8.361621], [4.019437, 1.097635, 16.457559], [1.655079, 4.429325, 48.922742], [1.708349, 4.551044, 7.939569], [1.694338, 4.513913, 16.119281], [4.583328, 4.022312, 8.360008], [4.596253, 3.980744, 16.494596], [0.232597, -0.175504, 2.032345], [0.315607, 5.733384, 10.193025], [0.225732, 5.849324, 18.359795], [2.671411, 2.746841, 2.105136], [2.599824, 2.862021, 10.249134], [2.583891, 2.664578, 18.400718], [1.482366, 1.431314, 4.257467], [1.45752, 1.467636, 12.432379], [1.403346, 1.409934, 20.669228], [4.232052, 1.348361, 3.895935], [4.252382, 1.413786, 12.017556], [4.179081, 1.333803, 20.251422], [1.513929, 4.22929, 4.263583], [1.514665, 4.264827, 12.434229], [1.479183, 4.210674, 20.576337], [4.349194, 4.14254, 3.900836], [4.309527, 4.210978, 12.019406], [4.24958, 4.185567, 20.221601], [5.458267, 5.603142, 6.100289], [5.451439, 5.696229, 14.25876], [3.170824, 2.745984, 6.056164], [3.167222, 2.816592, 14.202651], [3.101049, 2.801317, 22.355381], [-0.003131, 0.02305, -0.041942], [0.005349, 5.726871, 8.150595], [0.003037, 5.684462, 16.305099], [2.880849, 2.851371, 8.150595], [2.904364, 2.845687, 16.296973], [0.02163, 5.800026, 4.066173], [0.008023, 5.714807, 12.225892], [0.016884, 5.645151, 20.414948], [2.866004, 2.949061, 4.079349], [2.883523, 2.839307, 12.225892], [2.959071, 2.846689, 20.436233], [2.907088, 6.01969, 2.107086], [2.883054, 5.696681, 10.247828], [2.92621, 5.874981, 18.417002], [5.6816, 3.066755, 2.100008], [5.752329, 2.828602, 10.248616], [0.153807, 2.69694, 18.380603], [2.901051, 0.188892, 6.052993], [2.883993, -0.018068, 14.203957], [-0.027634, 3.011334, 6.074037], [0.014718, 2.850012, 14.203169], [0.17576, 2.729693, 22.338683], [1.261534, 1.557911, 24.174358], [1.263384, 1.561849, 32.40908], [1.269194, 1.553782, 40.652905], [4.095382, 1.138004, 24.671733], [4.094368, 1.139868, 32.951664], [4.094496, 1.137724, 41.198892], [4.067138, 1.170673, 0.167618], [1.686844, 4.471608, 24.246293], [1.686052, 4.478422, 32.495808], [1.682741, 4.472436, 40.732379], [4.496019, 4.06708, 24.784248], [4.517036, 4.056441, 33.038392], [4.517882, 4.053101, 41.280531], [4.577017, 4.028788, 0.184334], [0.372174, 0.042858, 26.535913], [0.375643, 0.015778, 34.785656], [0.375789, -0.030745, 43.024299], [2.524634, 2.82758, 26.52129], [2.527008, 2.843956, 34.785656], [2.536314, 2.853461, 43.02988], [1.253178, 1.568597, 28.90273], [1.263384, 1.561849, 37.162231], [1.288436, 1.532051, 45.387209], [4.089303, 1.132434, 28.368796], [4.094368, 1.139868, 36.619648], [4.103631, 1.138637, 44.855554], [1.688948, 4.479211, 28.81274], [1.686052, 4.478422, 37.075504], [1.683634, 4.466463, 45.32349], [4.515585, 4.054026, 28.279298], [4.517036, 4.056441, 36.53292], [4.523472, 4.045694, 44.785453], [5.426631, 5.680721, 22.432747], [5.408586, 5.6138, 30.659481], [5.404777, 5.602512, 38.909496], [5.40213, 5.558591, 47.13952], [3.24541, 2.770896, 30.655681], [3.253412, 2.774334, 38.909496], [3.249778, 2.749013, 47.157658], [0.022063, 5.65093, 24.480112], [0.01471, 5.684645, 32.723736], [0.014412, 5.688296, 40.966592], [2.908356, 2.796133, 24.460422], [2.89021, 2.809145, 32.723736], [2.88708, 2.808134, 40.969767], [2.86551, 2.915858, -0.008017], [0.012344, 5.673905, 28.599892], [0.01471, 5.684645, 36.847576], [0.020628, 5.695837, 45.074059], [2.895377, 2.805595, 28.590533], [2.89021, 2.809145, 36.847576], [2.88012, 2.805106, 45.090778], [2.921413, 5.544282, 26.522278], [2.914892, 5.552422, 34.785656], [2.912127, 5.554842, 43.031593], [5.773647, 2.673772, 26.521877], [5.746854, 2.719073, 34.785656], [5.730165, 2.762496, 43.036111], [2.893544, -0.002616, 22.369194], [2.865564, 0.061964, 30.656599], [2.865528, 0.065868, 38.909496], [2.858443, 0.08867, 47.140632], [0.037357, 2.879518, 30.656474], [0.033566, 2.899217, 38.909496], [-0.006362, 2.971904, 47.175399]]}}, "run_times": ["r²SCAN relaxation of a strained layer in the DFT code, 4 runs (20 atoms): 35 to 111 s each on 16 vCPUs (AMD EPYC, Intel Xeon).", "r²SCAN bands and permittivity of a strained layer in the DFT code, 2 runs (20 atoms): 89 to 233 s each on 16 vCPUs (AMD EPYC).", "r²SCAN, HSE06, dielectric-dependent hybrid and spin–orbit levels of a strained layer in the DFT code, 2 runs (20 atoms): 235 to 400 s each on 16 vCPUs (AMD EPYC, Intel Xeon).", "r²SCAN relaxation of the superlattice (120 atoms): 463 s on 16 vCPUs (AMD EPYC)."]}